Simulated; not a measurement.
{"formula": "Ca3Pt2Zn", "space_group": "Pnma", "property": "plasma frequency and Fermi velocity", "method": {"name": "r²SCAN", "program": "The DFT code and BoltzTraP2 26.3.1", "known_error": "In our tests on 28 metals, its plasma frequencies missed the measured ones by 13% in the median and were mostly too high, most of all in the magnets Fe and FeSn, at 1.7 and 2.6 times the measured."}, "notes": ["BoltzTraP2 interpolated the bands from 1116 irreducible k-points. The sums over the Fermi surface are at 300 K, without spin–orbit coupling. The plasma frequency is Drude's, unscreened. All electrons are taken to have one mean free path λ, which isn't calculated. Correlations that make electrons heavier are left out."], "structure": {"cell": {"a": 11.556, "b": 4.255, "c": 11.636}, "sites": [["Ca", "4c", 0.0523, 0.25, 0.1202], ["Ca", "4c", 0.1983, 0.25, 0.8115], ["Ca", "4c", 0.375, 0.25, 0.0636], ["Pt", "4c", 0.3096, 0.25, 0.4927], ["Pt", "4c", 0.4727, 0.25, 0.8173], ["Zn", "4c", 0.1279, 0.25, 0.3724]], "relaxed_in": "r²SCAN", "starting_structure": "a calculated one from the Alexandria database"}, "values": {"plasma_frequency_eV": 2.78, "rms_fermi_velocity_1e5_m_per_s": 4.3, "resistivity_times_mean_free_path_1e-16_ohm_m2": 28.9, "lowest_plasma_frequency_eV": 2.57, "highest_plasma_frequency_eV": 3.11, "resistivity_times_mean_free_path_along_best_axis_1e-16_ohm_m2": 22.9, "resistivity_times_mean_free_path_along_worst_axis_1e-16_ohm_m2": 33.7}, "ground_state": {"method": "r²SCAN", "program": "dft", "energy_above_hull_meV_per_atom": 32, "magnetic_order": "none"}, "notes_on_the_results": {"notes": ["The plasma frequency is 3.11 eV along b, 2.64 along a and 2.57 along c, with a root mean square of 2.78. On their own k-mesh, these sums have 0.38 states per eV and atom at the Fermi level.", "The resistivity times λ is 22.9 × 10⁻¹⁶ Ω m² along b, 32.9 along a and 33.7 along c, with a harmonic mean of 28.9."]}, "run_times": {"this_property": ["r²SCAN single point with band energies, 10 runs (24 atoms, 90 k-points): from 44 s (bands at 32 k-points) to 3.6 min (bands at 558 k-points) on 16 vCPUs (Intel Xeon), summing to 21 min.", "BoltzTraP2, band interpolation and Boltzmann transport, 5 runs (24 atoms): from 3 s (8 bands, 32 irreducible k-points) to 11 s (10 bands, 1,116 irreducible k-points) on 4 vCPUs (AMD EPYC), summing to 25 s.", "Together these used 5.6 vCPU-hours."]}}